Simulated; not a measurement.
{"series": "on several surfaces: first AlMe₃ monomer binds at X–H and loses Me as CH₄; and in this step one grafted Me takes a hydrogen from another and leaves as CH₄", "what_changes": "the surface", "about": "These values are gathered from the members' own records, and the series may have further members that aren't given here. A pair of members is compared in the methods that have both. The methods disagree on it if two put it in opposite orders, each by more than any stated margin, and it's otherwise too close to tell if one is within that margin. Signs are counted likewise. A percentage is null where the mean size is within the margin. Agreement between methods doesn't show that they're right.", "quantities": [{"quantity": "the barrier from the lowest earlier minimum on the surface to the saddle, in eV", "methods_and_checks": [{"for": ["hydroxylated α-Al₂O₃(0001), with 15.3 bridging OH per nm²"], "about": "Plane-wave PAW DFT on slabs in the DFT code, with no zero-point terms. A learned potential proposed the structures, r²SCAN+rVV10 converged them, and any other method is a single point on those. This sort of step hasn't been checked against measurements. Where 17 of our saddles' energies from the gas were set against experiments, mostly for small molecules on silicon and metals, r²SCAN+rVV10 was off by 0.38 eV on average (70% of their mean size), and too low in 16. On the same structures the error was 0.30 eV (55%) in rev-vdW-DF2, 0.28 eV (51%) in RPBE. RPBE has no dispersion term, so can put a state that dispersion binds, as it does a large adsorbed molecule, far too high. The methods' agreement is therefore also counted without it."}, {"for": ["α-cristobalite SiO₂(101) with 4.9 single silanols per nm²"], "about": "Plane-wave PAW DFT on slabs in the DFT code, with no zero-point terms. A learned potential proposed the structures, r²SCAN+rVV10 converged them, and any other method is a single point on those. This sort of step hasn't been checked against measurements. Where 17 of our saddles' energies from the gas were set against experiments, mostly for small molecules on silicon and metals, r²SCAN+rVV10 was off by 0.38 eV on average (70% of their mean size), and too low in 16. On the same structures the error was 0.30 eV (55%) in rev-vdW-DF2, 0.28 eV (51%) in RPBE. RPBE has no dispersion term, so can put a state that dispersion binds, as it does a large adsorbed molecule, far too high. The methods' agreement is therefore also counted without it. A value “on a cluster” is a hybrid's on the slab, corrected to the named method on a cluster that is cut from it, and so isn't independent of that hybrid's."}], "members": [{"member": "hydroxylated α-Al₂O₃(0001), with 15.3 bridging OH per nm²", "note": "Its own record lists a doubt.", "r²SCAN+rVV10": 2.89, "HSE06-D3(BJ)": 2.94, "rev-vdW-DF2": 2.8, "RPBE": 2.9, "ωB97M-V": 3.1}, {"member": "α-cristobalite SiO₂(101) with 4.9 single silanols per nm²", "note": "Its own record lists a doubt.", "r²SCAN+rVV10": 3.09, "CCSD(T) on a cluster": 3.46, "HSE06-D3(BJ)": 3.18, "rev-vdW-DF2": 2.98, "RPBE": 3.02, "ωB97M-V": 3.43}], "agreement": {"margin": 0.03, "all methods but RPBE and CCSD(T) on a cluster": {"on_each_member's_sign": {"agree": 2, "disagree": 0}, "on_each_pair's_order": {"agree": 1, "disagree": 0}}, "all methods": {"on_each_member's_sign": {"agree": 2, "disagree": 0}, "on_each_pair's_order": {"agree": 1, "disagree": 0}}, "HSE06-D3(BJ) against r²SCAN+rVV10": {"on_each_member's_sign": {"agree": 2, "disagree": 0}, "on_each_pair's_order": {"agree": 1, "disagree": 0}, "mean_difference": 0.07, "mean_absolute_difference_as_percent_of_the_mean_size": 2.3, "mean_absolute_difference_in_changes_between_members_as_percent_of_their_mean_size": 20.0}, "rev-vdW-DF2 against r²SCAN+rVV10": {"on_each_member's_sign": {"agree": 2, "disagree": 0}, "on_each_pair's_order": {"agree": 1, "disagree": 0}, "mean_difference": -0.1, "mean_absolute_difference_as_percent_of_the_mean_size": 3.3, "mean_absolute_difference_in_changes_between_members_as_percent_of_their_mean_size": 10.0}, "ωB97M-V against r²SCAN+rVV10": {"on_each_member's_sign": {"agree": 2, "disagree": 0}, "on_each_pair's_order": {"agree": 1, "disagree": 0}, "mean_difference": 0.275, "mean_absolute_difference_as_percent_of_the_mean_size": 9.2, "mean_absolute_difference_in_changes_between_members_as_percent_of_their_mean_size": 65.0}, "RPBE against r²SCAN+rVV10": {"on_each_member's_sign": {"agree": 2, "disagree": 0}, "on_each_pair's_order": {"agree": 1, "disagree": 0}, "mean_difference": -0.03, "mean_absolute_difference_as_percent_of_the_mean_size": 1.3, "mean_absolute_difference_in_changes_between_members_as_percent_of_their_mean_size": 40.0}}}, {"quantity": "the largest rise on the whole way from the reactants to the products, any desorption included, in eV", "methods_and_checks": [{"for": ["hydroxylated α-Al₂O₃(0001), with 15.3 bridging OH per nm²"], "about": "Plane-wave PAW DFT on slabs in the DFT code, with no zero-point terms. A learned potential proposed the structures, r²SCAN+rVV10 converged them, and any other method is a single point on those. This sort of step hasn't been checked against measurements. Where 17 of our saddles' energies from the gas were set against experiments, mostly for small molecules on silicon and metals, r²SCAN+rVV10 was off by 0.38 eV on average (70% of their mean size), and too low in 16. On the same structures the error was 0.30 eV (55%) in rev-vdW-DF2, 0.28 eV (51%) in RPBE. RPBE has no dispersion term, so can put a state that dispersion binds, as it does a large adsorbed molecule, far too high. The methods' agreement is therefore also counted without it."}, {"for": ["α-cristobalite SiO₂(101) with 4.9 single silanols per nm²"], "about": "Plane-wave PAW DFT on slabs in the DFT code, with no zero-point terms. A learned potential proposed the structures, r²SCAN+rVV10 converged them, and any other method is a single point on those. This sort of step hasn't been checked against measurements. Where 17 of our saddles' energies from the gas were set against experiments, mostly for small molecules on silicon and metals, r²SCAN+rVV10 was off by 0.38 eV on average (70% of their mean size), and too low in 16. On the same structures the error was 0.30 eV (55%) in rev-vdW-DF2, 0.28 eV (51%) in RPBE. RPBE has no dispersion term, so can put a state that dispersion binds, as it does a large adsorbed molecule, far too high. The methods' agreement is therefore also counted without it. A value “on a cluster” is a hybrid's on the slab, corrected to the named method on a cluster that is cut from it, and so isn't independent of that hybrid's."}], "members": [{"member": "hydroxylated α-Al₂O₃(0001), with 15.3 bridging OH per nm²", "note": "Its own record lists a doubt.", "r²SCAN+rVV10": 2.89, "HSE06-D3(BJ)": 2.94, "rev-vdW-DF2": 2.8, "RPBE": 2.9, "ωB97M-V": 3.1}, {"member": "α-cristobalite SiO₂(101) with 4.9 single silanols per nm²", "note": "Its own record lists a doubt.", "r²SCAN+rVV10": 3.09, "CCSD(T) on a cluster": 3.46, "HSE06-D3(BJ)": 3.18, "rev-vdW-DF2": 2.98, "RPBE": 3.02, "ωB97M-V": 3.43}], "agreement": {"margin": 0.03, "all methods but RPBE and CCSD(T) on a cluster": {"on_each_member's_sign": {"agree": 2, "disagree": 0}, "on_each_pair's_order": {"agree": 1, "disagree": 0}}, "all methods": {"on_each_member's_sign": {"agree": 2, "disagree": 0}, "on_each_pair's_order": {"agree": 1, "disagree": 0}}, "HSE06-D3(BJ) against r²SCAN+rVV10": {"on_each_member's_sign": {"agree": 2, "disagree": 0}, "on_each_pair's_order": {"agree": 1, "disagree": 0}, "mean_difference": 0.07, "mean_absolute_difference_as_percent_of_the_mean_size": 2.3, "mean_absolute_difference_in_changes_between_members_as_percent_of_their_mean_size": 20.0}, "rev-vdW-DF2 against r²SCAN+rVV10": {"on_each_member's_sign": {"agree": 2, "disagree": 0}, "on_each_pair's_order": {"agree": 1, "disagree": 0}, "mean_difference": -0.1, "mean_absolute_difference_as_percent_of_the_mean_size": 3.3, "mean_absolute_difference_in_changes_between_members_as_percent_of_their_mean_size": 10.0}, "ωB97M-V against r²SCAN+rVV10": {"on_each_member's_sign": {"agree": 2, "disagree": 0}, "on_each_pair's_order": {"agree": 1, "disagree": 0}, "mean_difference": 0.275, "mean_absolute_difference_as_percent_of_the_mean_size": 9.2, "mean_absolute_difference_in_changes_between_members_as_percent_of_their_mean_size": 65.0}, "RPBE against r²SCAN+rVV10": {"on_each_member's_sign": {"agree": 2, "disagree": 0}, "on_each_pair's_order": {"agree": 1, "disagree": 0}, "mean_difference": -0.03, "mean_absolute_difference_as_percent_of_the_mean_size": 1.3, "mean_absolute_difference_in_changes_between_members_as_percent_of_their_mean_size": 40.0}}}]}